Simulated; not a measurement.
{"step": "Mo(C6H6)2* → Mo(cyclo[CCHCHCHCHCH])(C6H6)* + H*", "covered_by": "O*, 18 in the cell, or 10.8 a nm²", "abbreviations": {"C6H6": "benzene, C6H6"}, "face": "Mo(321)", "about": "Part of a network of reactions for the thermal atomic layer deposition of Mo on itself. The slab was cut from the crystal at rev-vdW-DF2's lattice (a = 3.149 Å), and is 8.2 Å thick, with its lowest 45% of atoms held. It has narrow (110) terraces, between close-packed steps. In rev-vdW-DF2's tests of this slab with Cl, CO and an adatom, a finer k-mesh than the energies' moved an energy of adsorption by up to 0.02 eV (0.9%), a wider cell (where the site was the same) by 0.010 eV (0.5%), and more held layers by 0.007 eV (0.4%), where the percentages are of those energies' mean size.", "method": "Plane-wave PAW DFT in our DFT code. rev-vdW-DF2 made the structures and vibrations, from starts that learned potentials proposed, and r²SCAN+rVV10, optB88-vdW and RPBE are single points on those structures. optB88-vdW is close kin to rev-vdW-DF2, so their agreement shows little. RPBE has no dispersion, so it binds large fragments too weakly, to the slab and to each other. A star marks what is adsorbed. Energies are electronic, with no zero-point energy unless they say so. PET-MAD ran with D3 dispersion. The slab is Mo99, with its lowest 45 atoms held, in a cell of 1.67 nm² by 27.5 Å, with a dipole correction. Its k-mesh is 2×2 shifted for structures and 2×2 shifted for energies, which are extrapolated from a Gaussian smearing of 0.2 eV. Each energy had a search for lower electronic states. rev-vdW-DF2's also tested for a magnet, and the other methods have spin only where it found one. In a bond or a structure the slab's atoms are marked (s) and the layer's (l), and z is from the slab's highest atom under the layer alone. Atoms count as bonded within 1.22 times the sum of their covalent radii plus 0.1 Å, and hollows of different stacking aren't told apart. Wavenumbers are with the slab held still, so by the reduced mass the stretch of a bond to one of its atoms is too low, by up to about half where that atom is much the lighter. The layer is held still too, so the stretch of a heavy atom's bond to one of its light atoms can be several times too low. The layer's copies are spectators, and whatever the equation names is added to them. Every structure has that same count, which stay whole on the slab but are arranged anew, and its energy is taken against the layer alone, as its own search arranged it, which needn't be the lowest way. What is added can squeeze the spectators into the rest of a small cell, which can cost more than on a wide face at this coverage. Only a metal atom that is added, bare or in a complex, may bond to spectators, and not if one of its ligands is their like. Any other bond to one counts as another species, and so as another step. Whether such a layer would form, or last at a process's temperature, isn't tested here. Each reactant and product is at its lowest found, in a cell of its own with the whole layer. But Mo(C6H6)2* was sought by landing the free molecule, so a lower form may lie behind a barrier. A path may pass through such a form, and the values still count from the given one.", "the_layer_alone_in_rev-vdW-DF2": {"copies_by_their_bonds": {"O to 3 Mo": 18}}, "search": "The learned potential PET-MAD began 18 scans and 40 guesses with the bonds half made, tried tops in 64 further arrangements of the spectators, and refined the lowest. A further search put DFT's top on the clean face among the spectators. DFT tried only the lowest few paths, and a lower one may exist. Moves between sites, of the spectators too, are taken to be faster than the step.", "known_errors": ["Against 15 barriers of small molecules on Ru, Rh, Ir and NiAl, derived from measurements (three are those of functionals that match molecular beams, one of them RPBE), the mean absolute error was 0.41 eV (46% of the mean size) in rev-vdW-DF2, 0.50 (55%) in r²SCAN+rVV10, 0.35 (39%) in optB88-vdW and 0.16 (18%) in RPBE. On average rev-vdW-DF2 put the 7 from the gas 0.56 eV (77%) too low, the 5 splittings on the surface 0.29 eV (31%) too low and the 3 recombinations 0.28 eV (22%) too high. In rev-vdW-DF2, 29 differences between them of over 0.2 eV (0.87 on average) were 58% off, and 86% had the right sign. So rev-vdW-DF2 missed our pass mark (0.2 eV and 25%, with differences under 50% off and 85% right in sign). RPBE met it. Trends between faces are barely tested. No measured case had a halogen, a precursor or a large ligand, or was on Mo or a silicide.", "In all 26 whole reactions that were checked against tabulated enthalpies (of metal halides, carbonyls and RuO₄), all four methods put the way from the gaseous precursor to the film too far uphill, by a mean 1.6 to 1.9 eV a molecule (47% to 57% of the mean size). Their spread doesn't show this error, and how it's shared among the steps is unknown.", "That check is of clean faces. Among spectators only two values were checked, water's binding among O on Ru and CO's barrier to burning among O on Rh (with 0.44 of a layer, against the measured 0.5), and the mean absolute error was 0.18 eV (20% of the mean size) in rev-vdW-DF2, 0.33 (37%) in r²SCAN+rVV10, 0.18 (21%) in optB88-vdW and 0.27 (30%) in RPBE. These are too few for a pass.", "A lower arrangement may exist. A fragment that is no step's reactant has seldom had such a start.", "Of 161 random states and tops on covered faces, a search twice as long from another seed found one lower by over 0.1 eV for 29 (18%), by 1.12 eV at most, and only a higher one for 25. It found one for 1 of the 2 that had none.", "In 14 random cases with no spin in the narrower cells, VASP's r²SCAN+rVV10 gave the saddles' heights over their two ends within 0.008 eV of this program's on average (1.0% of their mean size), and 0.04 eV at worst."], "outcome": "The top is a saddle that was converged on DFT's forces, with a negative curvature along its mode. DFT relaxations from its two sides gave the structures before and after it. Those could stop at 0.05 eV/Å, so either may be a shelf and no true minimum.", "top_above_the_reactants_eV": {"covered": {"rev-vdW-DF2": 0.74, "r²SCAN+rVV10": 0.72, "optB88-vdW": 0.8, "RPBE": 1.22, "range": "0.50 eV, 57% of their mean size (0.08 eV without RPBE)"}}, "top_above_the_free_molecule_eV": {"covered": {"rev-vdW-DF2": -0.73, "r²SCAN+rVV10": -0.94, "optB88-vdW": -0.93, "RPBE": 0.85, "range": "1.79 eV, 208% of their mean size (0.21 eV without RPBE)", "signs": "differ, but only by RPBE's"}, "clean": {"rev-vdW-DF2": -4.95, "r²SCAN+rVV10": -5.55, "optB88-vdW": -4.52, "RPBE": -1.94}}, "rise_of_the_top_from_the_clean_face_eV": {"rev-vdW-DF2": 4.21, "r²SCAN+rVV10": 4.61, "optB88-vdW": 3.59, "RPBE": 2.78, "range": "1.83 eV, 48% of their mean size (1.02 eV without RPBE)", "signs": "agree"}, "rates": {"about": "By transition-state theory, at kT/h over the highest in free energy of the top and the two sides, with no tunnelling, diffusion or count of equivalent paths. Where two fragments meet, a constant is per site, and is to be multiplied by both coverages. The adsorbate's atoms vibrate harmonically on a rigid slab, with imaginary modes and those under 50 cm⁻¹ raised to that, which understates the entropy of what is loosely bound. They leave out the layer's own vibrations and the entropy of its arrangements. The products apart have no energy here, so no rise to them is counted.", "°C": [200, 300, 400], "forward": {"rev-vdW-DF2_zero_point_change_to_the_top_eV": -0.15, "rev-vdW-DF2_prefactor_over_the_top_at_300_°C_per_s": "1.1e+12", "log10_rate_constant_per_s": {"rev-vdW-DF2": [5.6, 6.8, 7.6], "r²SCAN+rVV10": [5.9, 7.0, 7.8], "optB88-vdW": [5.0, 6.3, 7.2], "RPBE": [0.5, 2.6, 4.0], "range": [5.4, 4.4, 3.8], "range_without_RPBE": [0.9, 0.7, 0.6]}}, "from_the_gas": {"about": "Of an ideal gas that is trapped at every collision, and then either leaves or takes this step, on 15 sites a nm². It assumes a free way to where the path begins, which may be a ready hole in the layer, so the real chance may be orders of magnitude lower.", "collisions_per_site_and_s_at_10_Pa": [5100.0, 4600.0, 4300.0], "log10_chance_per_collision_if_the_way_in_is_free": {"rev-vdW-DF2": [0.0, 0.0, 0.0], "r²SCAN+rVV10": [0.0, 0.0, 0.0], "optB88-vdW": [0.0, 0.0, 0.0], "RPBE": [-13.0, -11.4, -10.2], "range": [13.0, 11.4, 10.2], "range_without_RPBE": [0.0, 0.0, 0.0]}}}, "in_rev-vdW-DF2": {"apart": {"Mo(C6H6)2*": "no bond to the slab"}, "along_the_path": {"before": {"eV_against_the_top_on_the_structures_mesh": -0.75, "parting_C22–H23_Å": 1.1, "bonded": "no bond to the slab"}, "top": {"eV_against_the_top_on_the_structures_mesh": 0.0, "parting_C22–H23_Å": 1.57, "bonded": "C to 1 Mo; H to 2 Mo"}, "after": {"eV_against_the_top_on_the_structures_mesh": -0.54, "parting_C22–H23_Å": 2.63, "bonded": "C to 1 Mo; H to 3 Mo"}}, "at_the_top": {"bonds_to_the_slab_Å": {"C22–Mo(s)": [2.32], "H23–Mo(s)": [1.83, 2.09]}, "own_bonds_Å": {"Mo1–C2": 2.3, "Mo1–C4": 2.3, "C2–C4": 1.42, "Mo1–C6": 2.29, "C4–C6": 1.42, "Mo1–C8": 2.27, "C6–C8": 1.42, "Mo1–C10": 2.26, "C8–C10": 1.43, "Mo1–C12": 2.28, "C2–C12": 1.42, "C10–C12": 1.43, "Mo1–C14": 2.28, "Mo1–C16": 2.27, "C14–C16": 1.42, "Mo1–C18": 2.26, "C16–C18": 1.42, "Mo1–C20": 2.27, "C18–C20": 1.42, "Mo1–C22": 2.35, "C20–C22": 1.43, "Mo1–C24": 2.29, "C14–C24": 1.42, "C22–C24": 1.43}, "bader_charge_e": 0.22, "bader_charges_e": {"Mo1": 1.15, "C2": -0.11, "C4": -0.1, "C6": -0.11, "C8": -0.12, "C10": -0.12, "C12": -0.12, "C14": -0.12, "C16": -0.12, "C18": -0.12, "C20": -0.1, "C22": -0.29, "C24": -0.12}, "work_function_eV": {"the_layer_alone": 5.27, "with_it": 3.72}, "moment_of_the_cell_μB": 0.59, "wavenumbers_cm-1": "970i 37 42 53 73 86 110 115 154 209 282 333 346 353 375 389 405 414 442 460 591 593 606 611 617 628 766 785 831 834 849 858 874 882 898 909 927 948 963 967 982 989 993 994 998 1035 1112 1116 1119 1124 1135 1258 1301 1340 1367 1376 1392 1409 1411 1436 1440 1477 1480 1513 3078 3085 3087 3092 3097 3097 3102 3103 3105 3110 3114", "to_the_nearest_spectators_Å": ["H25–O(l) 2.18", "H5–O(l) 2.24", "H23–O(l) 2.38"], "structure_Å": "Mo1 0.00 0.00 3.85; C2 -1.96 -1.13 3.43; H3 -2.09 -2.04 2.85; C4 -2.03 0.14 2.78; H5 -2.21 0.18 1.71; C6 -1.83 1.33 3.52; H7 -1.85 2.29 2.99; C8 -1.56 1.26 4.91; H9 -1.37 2.18 5.48; C10 -1.48 0.00 5.56; H11 -1.24 -0.05 6.63; C12 -1.68 -1.20 4.82; H13 -1.60 -2.17 5.31; C14 1.90 -1.02 4.57; H15 1.98 -1.84 5.29; C16 1.92 0.33 5.01; H17 2.01 0.55 6.08; C18 1.77 1.38 4.07; H19 1.75 2.42 4.41; C20 1.62 1.09 2.69; H21 1.48 1.91 1.98; C22 1.68 -0.26 2.22; H23 0.80 -0.40 0.92; C24 1.75 -1.32 3.18; H25 1.75 -2.35 2.85; Mo(s) 2.39 -0.71 0.06; Mo(s) 0.07 -2.06 -0.12; O(l) 1.83 -2.59 0.68; O(l) -1.85 -1.52 0.28; O(l) -0.21 1.52 -0.04"}}, "notes": ["Mo(C6H6)2* is bound differently on the clean face (Mo to 6 Mo; C to 2 Mo (×4); C to 1 Mo (×5)), so the two faces' values are of unlike states.", "The two faces' tops are bound in unlike ways, so their difference includes a change of path."], "doubts": ["The barrier to getting through the layer from the gas has no estimate here, and may be what limits this step.", "Some of these results are doubtful; see the notes after them."], "notes_on_the_results": {"doubts": ["Mo(C6H6)2* has no bond to the surface, but a Bader charge of +0.54 e in rev-vdW-DF2. The energy of such a transfer of charge depends on the cell's area, and these functionals tend to overstate it.", "In rev-vdW-DF2 1 of 5 starts of Mo(C6H6)2* didn't stay as they were. The lowest of those became Mo(C6H6)* + C6H6*, 3.39 eV above the given state, which may be short-lived.", "On PET-MAD 7 of 56 starts of Mo(C6H6)2* broke up, so it may split where it reaches the slab, as most of those starts put it in a ready hole in the layer. Its state is only the lowest that stayed whole.", "Mo(C6H6)2* on the clean face has a ring that lies on the slab, and holds its Mo by only one carbon, so it's well on the way to splitting."]}, "run_times": ["a search for a fragment's layers with the learned potential PET-MAD (139 atoms): 3,742 s on 16 vCPUs (AMD EPYC).", "anneals by molecular dynamics, and relaxations with a learned potential, and not DFT (117 atoms): 138 s on one shared H100.", "relaxations with a learned potential, and not DFT (117 atoms): 1 s on one shared H100.", "rev-vdW-DF2 relaxation of a slab in our DFT code, 4 runs (117 atoms): 170 to 453 s each on 16 vCPUs (AMD EPYC, Intel Xeon).", "rev-vdW-DF2 single point on a slab in our DFT code, with a search for lower electronic states, 4 runs (117 to 142 atoms): 123 to 636 s each on 16 vCPUs (AMD EPYC, Intel Xeon).", "a search for a fragment's poses with the learned potential PET-MAD (124 atoms): 1,890 s on 16 vCPUs (AMD EPYC).", "a search for a step's saddles with the learned potential PET-MAD, 3 runs (124 to 142 atoms): 579 to 4,564 s each on 16 vCPUs (AMD EPYC, Intel Xeon).", "a search for a fragment's poses among spectators with the learned potential PET-MAD (142 atoms): 2,407 s on 16 vCPUs (Intel Xeon).", "rev-vdW-DF2 search for a saddle and its ends in our DFT code, with the learned potential PET-MAD choosing the steps (142 atoms): 3,821 s on 16 vCPUs (Intel Xeon).", "r²SCAN+rVV10 single point on a slab in our DFT code, with a search for lower electronic states (117 atoms): 620 s on 16 vCPUs (Intel Xeon).", "optB88-vdW single point on a slab in our DFT code, with a search for lower electronic states, 2 runs (117 to 142 atoms): 109 to 548 s each on 16 vCPUs (AMD EPYC, Intel Xeon).", "RPBE single point on a slab in our DFT code, with a search for lower electronic states, 2 runs (117 to 142 atoms): 69 to 1,244 s each on 16 vCPUs (AMD EPYC, Intel Xeon).", "a run of our DFT code that needed more memory (142 atoms): 1,575 s on 16 vCPUs (AMD EPYC).", "r²SCAN+rVV10 single point on a slab in our DFT code, with a search for lower electronic states (142 atoms): 1,305 s on 32 vCPUs (AMD EPYC).", "rev-vdW-DF2 force constants of an adsorbate by finite differences in our DFT code, 5 runs (142 atoms): 2,562 to 6,610 s each on 16 vCPUs (AMD EPYC, Intel Xeon)."]}